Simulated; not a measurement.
{"formula": "YGe2TaO8", "space_group": "I-4m2", "property": "refractive index and optical absorption", "method": {"name": "r²SCAN by independent particles, moved to HSE06's gap, without excitons, local fields, phonons or spin–orbit coupling", "program": "dft", "known_error": "In our tests on 54 crystals with direct gaps over 1.2 eV, it missed the refractive index measured below the gap by 3% on average, while Abbe numbers were about a quarter too high, and absorption near the edge was often only half the measured."}, "notes": ["The onsets share the error of HSE06's gap. In our tests on 35 oxides of early transition metals to which it gave over 4 eV, HSE06's gap was always wider than the measured one, mostly an edge of absorption, by 1.0 eV on average.", "Coordinates of k are in the reciprocal axes of the conventional cell.", "The remaining notes are on the crystal's structure and ground state.", "In a wide-gap oxide of Ti, V, Nb, Ta, Mo or W, the gap in r²SCAN is typically 0 to 15% below the measured edge of absorption, by our tests."], "caution": "Some of these results are doubtful; see the notes after them.", "structure": {"cell": {"a": 6.77, "c": 6.211}, "sites": [["Y", "2a", 0, 0, 0], ["Ge", "2b", 0, 0, 0.5], ["Ge", "2c", 0, 0.5, 0.25], ["Ta", "2d", 0, 0.5, 0.75], ["O", "8i", 0.1994, 0, 0.3196], ["O", "8i", 0.3245, 0, 0.9551]], "relaxed_in": "r²SCAN", "starting_structure": "a calculated one from the Alexandria database"}, "values": {"refractive_index_at_long_wavelengths": 1.95, "electronic_permittivity": 3.81, "refractive_index_at_589_nm": 1.99, "refractive_index_at_589_nm_by_polarisation": {"across c": 1.95, "along c": 2.06}, "birefringence_at_long_wavelengths": 0.106, "birefringence_at_589_nm": 0.109, "abbe_number": 41, "onset_of_direct_absorption_at_1_per_μm_eV": 5.65, "onset_above_band_gap_eV": 0.29, "onset_of_direct_absorption_at_10_per_μm_eV": 5.78, "direct_absorption_at_589_nm_per_μm": 0, "efficiency_of_an_ideal_solar_cell_0.5_μm_thick_by_direct_absorption_percent": 0.0}, "ground_state": {"method": "r²SCAN", "program": "dft", "energy_above_hull_meV_per_atom": 100, "magnetic_order": "none"}, "notes_on_the_results": {"notes": ["Every transition is moved up by 1.22 eV, which makes the least direct gap 5.65 eV, as in HSE06. The band gap in HSE06 is 5.36 eV, and without phonons nothing is absorbed between the two.", "The transition across r²SCAN's least direct gap, at a point near k = (0.28, 0, 0.03), is weak: its Kane energy 2|p|²/m is 0.12 eV, as a mean over polarisations. The first transition at that point whose mean Kane energy is 1 eV or more lies 0.85 eV higher.", "Up to 13 eV, the mean ε₂, smoothed by 0.1 eV, has 5 peaks, of which the lowest in energy and the most prominent are 2.8 at 6.3 eV, 4.6 at 8.9 eV, 5.4 at 9.6 eV and 4.2 at 10.9 eV.", "Spin–orbit coupling, which is left out, narrows the least direct gap by 0.09 eV, and may move the onsets by as much."]}, "run_times": {"this_property": ["HSE06 single point with band energies (12 atoms, 32 k-points, bands at 3 k-points): 14 s on 16 vCPUs (AMD EPYC).", "r²SCAN single point with independent-particle optics (12 atoms, 5×5×5 k-mesh, 93 bands, k·p interpolation between the k-points): 38 s on 4 vCPUs (AMD EPYC).", "r²SCAN single point with independent-particle optics (12 atoms, 5×5×5 k-mesh, 1 k-point for the optics, 30 empty bands): 13 s on 4 vCPUs (AMD EPYC).", "Together these used 7.1 vCPU-minutes."]}}